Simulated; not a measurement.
{"formula": "Mg2SnTa2O8", "space_group": "C2/c", "property": "Bader charges", "method": {"name": "r²SCAN, with Bader's analysis of the density", "program": "our DFT code", "known_error": "In our tests on over 100 crystals, our DFT code's and VASP's mean charges of an element differed by 0.01 e in the median, and by about 0.3 e at most, in perchlorates, where our DFT code's match a calculation with all the electrons."}, "notes": ["Sites are numbered by element in the order of the structure's list, and are given only where an element's atoms differ by 0.05 e or more.", "A Bader charge is not an oxidation state: in a salt it's usually smaller, and in an alloy it also counts how the atoms share the space.", "Our own script averages the atoms' charges, and gives any maximum of the density on a bond between two like atoms of a non-metal or metalloid to those atoms.", "The values leave out spin–orbit coupling.", "The remaining notes are on the crystal's structure and ground state.", "In a wide-gap oxide of Ti, V, Nb, Ta, Mo or W, the gap in r²SCAN is typically 0 to 15% below the measured edge of absorption, by our tests."], "structure": {"cell": {"a": 20.743, "b": 5.974, "c": 5.256, "beta": 91.94}, "sites": [["Mg", "8f", 0.2303, 0.1411, 0.2442], ["Sn", "4e", 0, 0.1899, 0.25], ["Ta", "8f", 0.1273, 0.3301, 0.7302], ["O", "8f", 0.0694, 0.1166, 0.6172], ["O", "8f", 0.0852, 0.4151, 0.0371], ["O", "8f", 0.1916, 0.3894, 0.4487], ["O", "8f", 0.1964, 0.1459, 0.8789]], "relaxed_in": "r²SCAN", "starting_structure": "a calculated one from the Materials Project"}, "values": {"mean_charges_e": {"Mg": 1.76, "Sn": 1.58, "Ta": 2.96, "O": -1.38}, "charges_of_unlike_sites_e": {"O1": -1.22, "O2": -1.28, "O3": -1.5, "O4": -1.5}, "mean_basin_volumes_Å3": {"Mg": 4.8, "Sn": 18.7, "Ta": 9.5, "O": 14.4}}, "ground_state": {"method": "r²SCAN", "program": "our DFT code", "energy_above_hull_meV_per_atom": 100, "magnetic_order": "none"}, "run_times": {"this_property": ["Our DFT code, r²SCAN single point with Bader charges (26 atoms, 120 k-points): 15 s on 16 vCPUs (AMD EPYC)."]}}